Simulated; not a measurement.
{"formula": "La3Ga2Al4", "space_group": "C2/m", "property": "optical response and colour of a metal", "method": {"name": "r²SCAN", "program": "dft", "known_error": "In our tests on 21 metals, its reflectance near 633 nm missed the measured one by 4 percentage points in the median, but by 19 to 28 in copper, TiN and AuAl₂, and in an earlier test by 38 in VN."}, "notes": ["The spectrum is that of independent particles, without local fields or spin–orbit coupling. The free electrons' damping isn't calculated, but taken as 0.1 eV. The transitions between bands are smeared by 0.1 eV, and their lifetimes, which would smooth peaks and dips, are left out.", "A reflectance is a flat surface's at normal incidence, and the colour is that of its mirror reflection in daylight. They and ε are means over polarisations. The film is free-standing and has that mean ε, and the sunlight is AM1.5G. The sphere is far smaller than the wavelength, and a value for a range is a mean over photon energy. The dip is the lowest clear local minimum from 390 to 750 nm, and its place is only rough.", "r²SCAN misplaces the f levels of La, so the transitions from or to them are unreliable.", "The lowest plasmon is taken as the first energy at which ε₁ rises through zero with an ε₂ under 2, or under 5 if that zero is sharp. The strongest peak of energy loss can lie far higher. Over 8 eV ε₁ often grazes zero, so the plasmon can be many eV wide, and another zero could have counted. Its energy hasn't been tested against measurement."], "structure": {"cell": {"a": 11.783, "b": 4.39, "c": 8.843, "beta": 99.65}, "sites": [["La", "2a", 0, 0, 0], ["La", "4i", 0.3325, 0, 0.3349], ["Ga", "4i", 0.3887, 0, 0.7213], ["Al", "4i", 0.0538, 0, 0.385], ["Al", "4i", 0.2761, 0, 0.9398]], "relaxed_in": "r²SCAN", "starting_structure": "a calculated one from the Alexandria database"}, "values": {"unscreened_plasma_energy_of_free_electrons_eV": 3.46, "least_unscreened_plasma_energy_over_polarisations_eV": 2.93, "polarisation_of_plasmon_and_onset": "in the direction in which the crystal conducts best", "lowest_plasmon_eV": 12.71, "interband_onset_eV": null, "reflectance_percent": {"450 nm": 49, "550 nm": 46, "633 nm": 47, "650 nm": 47}, "permittivity_at_633_nm": {"ε1": 4.3, "ε2": 16}, "dip_in_reflectance": {"wavelength_nm": 530, "reflectance_percent": 46}, "interband_ε2": {"0.5 eV": 13, "0.75 eV": 12, "1 eV": 15, "1.25 eV": 21, "1.5 eV": 20, "2 eV": 16, "3 eV": 13, "5 eV": 9.6}, "colour_CIELAB": {"L*": 74, "a*": 1, "b*": -3, "C*": 3}, "sunlight_absorbed_by_an_opaque_piece_percent": 50, "daylight_through_a_10_nm_film_percent": 28, "width_of_hyperbolic_range_eV": 0.0, "absorption_of_a_small_sphere_in_water_um2_per_um3": {"400 to 700 nm": 15, "700 to 1350 nm": 5.4}, "mean_interband_ε2_from_800_to_2500_nm": 16}, "ground_state": {"method": "r²SCAN", "program": "dft", "energy_above_hull_meV_per_atom": 12, "magnetic_order": "none"}, "notes_on_the_results": {"notes": ["The free electrons' plasma energy is 3.46 eV (3.7 at 35° from c, 3.7 along b and 2.9 at 44° from a). The plasmon is given for light polarised in the direction in which the crystal conducts best. That polarisation's ε₁ first rises through zero at 0.75 eV, but with an ε₂ of 17 that is too damped to count as a plasmon. The lowest zero that is sharp, or has little loss, is the plasmon at 12.71 eV.", "Up to 8 eV, the mean ε₂ of the transitions between bands has a local peak of 21 at 1.4 eV. For light polarised in the direction in which the crystal conducts best, the ε₂ of the transitions between bands is already over 1 at 0.3 eV, the lowest energy that is looked at, so no onset is given. A clear window, in which it stays under 1 just above the plasmon, is looked for only where the plasmon lies under 5 eV.", "At 633 nm, depending on the polarisation, the reflectance runs from 46 to 48%, a contrast of 2 points.", "The absorption of a small sphere of it in water has no strong, clear peak between 0.5 and 5 eV, but rises to 54 μm² per μm³ by 5 eV. The sphere's plasmon needs ε₁ near −3.5 and a small ε₂.", "From 3.06 eV to 4.01 eV, ε₁ is negative for one polarisation and positive for another, and that is the widest of several such stretches. But to count as hyperbolic it has to be larger in size than ε₂ in both, and no such range is 0.05 eV wide. Within that stretch it comes nearest at 3.46 eV, where ε is −3.6 + 12i at 31° from c and 3.4 + 11i at 40° from a."]}, "run_times": {"this_property": ["r²SCAN single point with independent-particle optics (9 atoms, 300 k-points, 136 bands, k·p interpolation between the k-points): 48 s on 16 vCPUs (AMD EPYC)."]}}